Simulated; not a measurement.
{"material": "amorphous Zn₀.₉Mg₀.₁O₁ on GaN", "family": "amorphous insulators on GaN and silicon carbide", "design": {"channel": "GaN", "host": "Zn", "guest": "Mg", "share": 0.1, "nitrogen": 0}, "what": "one cell of amorphous Zn₀.₉Mg₀.₁O₁", "formula": "Mg7Zn63O70", "method": "Quenched from the melt with the learned potential PET-MAD, which also gave the vibrations, and relaxed with its cell in r²SCAN (our DFT code). The gap with vibrations is from one snapshot, so its difference from the gap at rest is noisy. A gap is at Γ. It passes over one filled level for every 20 anions, and up to as many empty ones that are spread over fewer than ten atoms. The optical permittivity is from r²SCAN in VASP.", "check_against_measurements": {"summary": "Barriers for holes were compared with 18 photoemission values from three groups, mostly of simple oxides on GaN. A change of insulator within one group's values was 0.63 eV off, against 1.03 eV for predicting no change, but among the metal oxides alone it was hardly better than predicting no change. Barriers for electrons failed the same check (1.6 eV off, no better than no change), and oxynitrides, the interface's own dipole and the other properties are unchecked.", "properties": {"barrier for holes": {"bar": "missed, with an error in a change of 0.63 eV, where 0.5 was allowed and predicting no change gives 1.03", "least_change_taken_as_resolved": "0.65 eV"}}, "failed": {"barrier for electrons": "an error in a change of 1.63 eV, against a bar of 0.50 and 1.60 for predicting no change"}}, "known_limit": "Against 12 measured cases on GaN and SiC, ten of this method's conduction edges were within about 0.8 eV, as often high as low. MgO's was about 3 eV too low, and that of an oxide of Al and Ti 1.5 eV too high. So a change in the barrier for electrons between insulators was no better than predicting none.", "caveats": ["By our own rule, a cell is partly crystallised if its cations' strongest Bragg peak is over half a perfect crystal's. Glassy ones have 0.15 to 0.4 of it, and some lie between.", "The hybrid's gaps of these glasses can miss those of real films by about 2 eV either way. Silica's is 9.9 eV against a measured 8.9 (Afanas'ev and Stesmans, 2000), and MgO's barriers on GaN are 2.3 eV for holes and 0.1 for electrons, against a measured 1.2 and 2.8 (Supardan and colleagues, 2019)."], "quench_ps": 15.3, "partly_crystallised": false, "density_g_cm3": 5.115, "optical_permittivity_zz": 4.16, "gap_ev": {"r2scan": 1.381, "hse06": 2.572, "dielectric_dependent_pbe0": 3.2, "dielectric_dependent_pbe0_with_vibrations": 3.111}, "cations": {"Mg": {"anions_around": 4.286, "median_bond_angstrom": 2.006}, "Zn": {"anions_around": 3.937, "median_bond_angstrom": 1.974}}, "largest_force_left_ev_angstrom": 0.032, "structure_from_learned_potential": {"lattice_angstrom": [[12.095, 0.0, 0.0], [0.0, 12.095, 0.0], [0.0, 0.0, 12.095]], "sites_fractional": [["Zn", 0.8034, 0.947, 0.4398], ["Zn", 0.185, 0.7749, 0.2549], ["O", 0.0634, 0.2072, 0.5022], ["O", 0.1927, 0.8413, 0.8677], ["Zn", 0.212, 0.5056, 0.2542], ["Zn", 0.5277, 0.3171, 0.3662], ["Zn", 0.6507, 0.496, 0.4454], ["Zn", 0.7978, 0.3234, 0.4951], ["O", 0.8841, 0.3784, 0.1508], ["O", 0.8568, 0.7133, 0.5263], ["O", 0.9045, 0.6132, 0.0703], ["Zn", 0.026, 0.3351, 0.1885], ["O", 0.5483, 0.8212, 0.353], ["O", 0.274, 0.5858, 0.3769], ["O", 0.5428, 0.9818, 0.1718], ["O", 0.3215, 0.8371, 0.3044], ["O", 0.483, 0.5509, 0.7436], ["Zn", 0.2632, 0.9153, 0.4482], ["Zn", 0.6108, 0.6486, 0.2163], ["Zn", 0.3835, 0.0565, 0.6863], ["Mg", 0.7534, 0.7156, 0.6622], ["O", 0.3264, 0.8409, 0.0582], ["Mg", 0.6632, 0.1231, 0.461], ["O", 0.2086, 0.0643, 0.4225], ["Zn", 0.8115, 0.7426, 0.0795], ["O", 0.0685, 0.9991, 0.0117], ["Zn", 0.8797, 0.5575, 0.5848], ["Zn", 0.5324, 0.7091, 0.779], ["O", 0.716, 0.195, 0.15], ["Zn", 0.4954, 0.2542, 0.0706], ["Zn", 0.1261, 0.0459, 0.8494], ["O", 0.5902, 0.7799, 0.6325], ["O", 0.3561, 0.1846, 0.0763], ["Zn", 0.0781, 0.0882, 0.1363], ["Zn", 0.3654, 0.1579, 0.4418], ["Zn", 0.3083, 0.3191, 0.6816], ["Zn", 0.1868, 0.6781, 0.4789], ["O", 0.0878, 0.8067, 0.3834], ["Zn", 0.1795, 0.1242, 0.5832], ["Zn", 0.4031, 0.692, 0.3458], ["Zn", 0.9198, 0.933, 0.6807], ["Zn", 0.4025, 0.7969, 0.6114], ["Zn", 0.1542, 0.8609, 0.0231], ["O", 0.3925, 0.7821, 0.7791], ["Zn", 0.0338, 0.0605, 0.4232], ["Zn", 0.2851, 0.2708, 0.1845], ["Zn", 0.5341, 0.0469, 0.8739], ["O", 0.7728, 0.1858, 0.8489], ["O", 0.4423, 0.6771, 0.5036], ["O", 0.9414, 0.5989, 0.2997], ["Zn", 0.9805, 0.8811, 0.2734], ["O", 0.6769, 0.6327, 0.3644], ["O", 0.8569, 0.7957, 0.9376], ["Zn", 0.9189, 0.9474, 0.961], ["O", 0.7982, 0.4688, 0.921], ["O", 0.3102, 0.4522, 0.5856], ["O", 0.32, 0.5902, 0.9529], ["Zn", 0.4089, 0.9036, 0.1841], ["O", 0.0989, 0.4067, 0.3174], ["Zn", 0.2062, 0.4977, 0.0192], ["Zn", 0.8274, 0.693, 0.3721], ["Zn", 0.5181, 0.9354, 0.4547], ["Zn", 0.0145, 0.5019, 0.4119], ["Zn", 0.5978, 0.7214, 0.4791], ["O", 0.3109, 0.2898, 0.3544], ["O", 0.5904, 0.9032, 0.9134], ["O", 0.8859, 0.6162, 0.7352], ["O", 0.7021, 0.3549, 0.3721], ["O", 0.9767, 0.0453, 0.2636], ["Zn", 0.1756, 0.8688, 0.697], ["O", 0.9406, 0.9671, 0.5157], ["Zn", 0.9304, 0.4579, 0.0113], ["O", 0.9648, 0.0119, 0.8137], ["Zn", 0.5312, 0.3052, 0.8527], ["Zn", 0.4413, 0.5414, 0.5867], ["O", 0.7235, 0.0479, 0.321], ["O", 0.6799, 0.6675, 0.8211], ["O", 0.0628, 0.8158, 0.1504], ["Zn", 0.3516, 0.8936, 0.8988], ["O", 0.6487, 0.3516, 0.7579], ["Mg", 0.1513, 0.2547, 0.3707], ["O", 0.1971, 0.025, 0.7027], ["Zn", 0.993, 0.7993, 0.5121], ["O", 0.4522, 0.6247, 0.1948], ["O", 0.5327, 0.3314, 0.2045], ["O", 0.3997, 0.9571, 0.5505], ["O", 0.7075, 0.5516, 0.5886], ["O", 0.3736, 0.0458, 0.8531], ["O", 0.1537, 0.1931, 0.895], ["O", 0.2432, 0.7992, 0.5639], ["Zn", 0.8273, 0.0772, 0.2014], ["O", 0.5177, 0.4286, 0.9878], ["Zn", 0.8378, 0.5262, 0.2054], ["O", 0.6632, 0.9718, 0.5113], ["Zn", 0.6432, 0.9233, 0.0595], ["O", 0.4969, 0.4456, 0.4529], ["Zn", 0.0149, 0.3153, 0.6136], ["Zn", 0.3073, 0.1852, 0.9237], ["Zn", 0.0306, 0.6721, 0.7316], ["O", 0.9207, 0.4148, 0.5213], ["O", 0.5708, 0.1834, 0.9513], ["O", 0.5203, 0.1541, 0.3855], ["O", 0.7941, 0.0053, 0.0529], ["Mg", 0.3388, 0.679, 0.088], ["O", 0.946, 0.3043, 0.7653], ["O", 0.2965, 0.4273, 0.1402], ["O", 0.6872, 0.511, 0.1567], ["O", 0.072, 0.5841, 0.539], ["O", 0.335, 0.1859, 0.5973], ["Zn", 0.7112, 0.3448, 0.208], ["Zn", 0.1704, 0.505, 0.6444], ["O", 0.7459, 0.2014, 0.5707], ["Mg", 0.0929, 0.33, 0.8457], ["O", 0.1876, 0.6326, 0.1517], ["Zn", 0.7264, 0.1486, 0.9952], ["O", 0.0777, 0.419, 0.9839], ["Mg", 0.5951, 0.1182, 0.2392], ["Zn", 0.9198, 0.155, 0.7982], ["Zn", 0.6704, 0.8852, 0.272], ["O", 0.6756, 0.7788, 0.1402], ["O", 0.1284, 0.2167, 0.2064], ["O", 0.0293, 0.8152, 0.6686], ["Zn", 0.4564, 0.4663, 0.1468], ["Zn", 0.6351, 0.5051, 0.719], ["Zn", 0.2654, 0.692, 0.8329], ["O", 0.8293, 0.8431, 0.3123], ["Zn", 0.4077, 0.4831, 0.8711], ["O", 0.5643, 0.0706, 0.715], ["Zn", 0.7213, 0.8352, 0.8588], ["Zn", 0.0273, 0.6564, 0.1623], ["Zn", 0.3322, 0.4347, 0.4279], ["O", 0.3739, 0.3239, 0.8305], ["Mg", 0.7992, 0.346, 0.8178], ["Zn", 0.6644, 0.4777, 0.0023], ["O", 0.1583, 0.5976, 0.7728], ["Zn", 0.6741, 0.1868, 0.71], ["Zn", 0.6379, 0.9366, 0.664], ["Zn", 0.83, 0.6304, 0.8816], ["O", 0.7777, 0.8739, 0.7148], ["O", 0.1482, 0.3531, 0.6958]]}, "structure_after_r2scan": {"lattice_angstrom": [[12.339, -0.025, 0.098], [-0.025, 12.146, -0.083], [0.098, -0.083, 11.719]], "sites_fractional": [["Zn", 0.8037, 0.9444, 0.4296], ["Zn", 0.1866, 0.7767, 0.2478], ["O", 0.0646, 0.2068, 0.5012], ["O", 0.1951, 0.8344, 0.8637], ["Zn", 0.2126, 0.507, 0.2551], ["Zn", 0.5388, 0.3162, 0.3726], ["Zn", 0.652, 0.4999, 0.4489], ["Zn", 0.8001, 0.323, 0.4949], ["O", 0.8835, 0.3788, 0.1506], ["O", 0.8591, 0.7117, 0.5254], ["O", 0.9002, 0.6186, 0.0664], ["Zn", 0.0338, 0.3458, 0.1682], ["O", 0.5433, 0.8193, 0.3524], ["O", 0.2786, 0.5832, 0.3798], ["O", 0.5399, 0.9816, 0.1692], ["O", 0.3206, 0.8324, 0.3047], ["O", 0.4902, 0.552, 0.7489], ["Zn", 0.2619, 0.9128, 0.4497], ["Zn", 0.6092, 0.6488, 0.2115], ["Zn", 0.3829, 0.0569, 0.6845], ["Mg", 0.7569, 0.7149, 0.6653], ["O", 0.327, 0.8376, 0.0581], ["Mg", 0.6617, 0.115, 0.4656], ["O", 0.2069, 0.0579, 0.4211], ["Zn", 0.8253, 0.7665, 0.1102], ["O", 0.0652, 0.999, 0.0073], ["Zn", 0.8796, 0.5557, 0.5909], ["Zn", 0.5373, 0.7119, 0.7847], ["O", 0.7168, 0.1958, 0.1539], ["Zn", 0.4934, 0.2528, 0.0736], ["Zn", 0.1195, 0.0569, 0.8497], ["O", 0.6005, 0.775, 0.6385], ["O", 0.3584, 0.1801, 0.0793], ["Zn", 0.0774, 0.094, 0.1312], ["Zn", 0.3649, 0.1637, 0.4348], ["Zn", 0.3081, 0.3195, 0.6825], ["Zn", 0.1872, 0.6747, 0.4803], ["O", 0.09, 0.8042, 0.3805], ["Zn", 0.1819, 0.1266, 0.5808], ["Zn", 0.4036, 0.6917, 0.3475], ["Zn", 0.9175, 0.9311, 0.6763], ["Zn", 0.3945, 0.7939, 0.6154], ["Zn", 0.1455, 0.8584, 0.0151], ["O", 0.395, 0.776, 0.7829], ["Zn", 0.0362, 0.0614, 0.4222], ["Zn", 0.282, 0.2716, 0.1821], ["Zn", 0.5314, 0.0459, 0.8714], ["O", 0.7712, 0.1881, 0.8441], ["O", 0.4433, 0.6772, 0.5086], ["O", 0.9396, 0.5989, 0.2981], ["Zn", 0.987, 0.8839, 0.2742], ["O", 0.6753, 0.6362, 0.3648], ["O", 0.8573, 0.8027, 0.9521], ["Zn", 0.9158, 0.9529, 0.9572], ["O", 0.7964, 0.4692, 0.9166], ["O", 0.312, 0.4556, 0.5923], ["O", 0.3186, 0.5862, 0.9502], ["Zn", 0.41, 0.9007, 0.1842], ["O", 0.0958, 0.4128, 0.3111], ["Zn", 0.2043, 0.499, 0.0187], ["Zn", 0.8239, 0.6933, 0.3693], ["Zn", 0.5182, 0.9334, 0.4608], ["Zn", 0.0111, 0.5052, 0.4109], ["Zn", 0.5957, 0.7233, 0.4818], ["O", 0.3025, 0.2918, 0.3567], ["O", 0.5894, 0.9011, 0.9007], ["O", 0.8868, 0.6235, 0.7422], ["O", 0.7033, 0.3592, 0.375], ["O", 0.9742, 0.0459, 0.2602], ["Zn", 0.1698, 0.8727, 0.6989], ["O", 0.9379, 0.961, 0.5043], ["Zn", 0.9234, 0.458, 0.0069], ["O", 0.9634, 0.0181, 0.8077], ["Zn", 0.533, 0.305, 0.8509], ["Zn", 0.4445, 0.5412, 0.5923], ["O", 0.7218, 0.0382, 0.3166], ["O", 0.6811, 0.6643, 0.834], ["O", 0.0633, 0.8119, 0.1456], ["Zn", 0.3482, 0.8924, 0.8986], ["O", 0.6492, 0.3522, 0.7534], ["Mg", 0.1436, 0.266, 0.3668], ["O", 0.1928, 0.0282, 0.7039], ["Zn", 0.9937, 0.7934, 0.5096], ["O", 0.4526, 0.6236, 0.1925], ["O", 0.5329, 0.3338, 0.2069], ["O", 0.3972, 0.951, 0.5539], ["O", 0.7146, 0.5498, 0.5937], ["O", 0.3741, 0.0431, 0.8526], ["O", 0.1564, 0.1982, 0.9077], ["O", 0.2406, 0.7967, 0.5668], ["Zn", 0.8282, 0.0779, 0.198], ["O", 0.5203, 0.429, 0.9864], ["Zn", 0.836, 0.5276, 0.2022], ["O", 0.6652, 0.9617, 0.5092], ["Zn", 0.6382, 0.9204, 0.0526], ["O", 0.4989, 0.4467, 0.4554], ["Zn", 0.0168, 0.3177, 0.6148], ["Zn", 0.3091, 0.1843, 0.9237], ["Zn", 0.0317, 0.6736, 0.7326], ["O", 0.9215, 0.4137, 0.524], ["O", 0.5704, 0.1819, 0.9506], ["O", 0.523, 0.1541, 0.3886], ["O", 0.7874, 0.0076, 0.0479], ["Mg", 0.3394, 0.6774, 0.0868], ["O", 0.9474, 0.3075, 0.7712], ["O", 0.2977, 0.4269, 0.1379], ["O", 0.688, 0.511, 0.1564], ["O", 0.0728, 0.5828, 0.5432], ["O", 0.3348, 0.1847, 0.5965], ["Zn", 0.7128, 0.3478, 0.2046], ["Zn", 0.1703, 0.5025, 0.6484], ["O", 0.753, 0.1959, 0.5669], ["Mg", 0.0911, 0.3287, 0.853], ["O", 0.1855, 0.6307, 0.1496], ["Zn", 0.7231, 0.1503, 0.9936], ["O", 0.0736, 0.417, 0.0015], ["Mg", 0.5972, 0.1151, 0.2375], ["Zn", 0.9146, 0.1577, 0.7916], ["Zn", 0.6623, 0.8833, 0.2678], ["O", 0.6702, 0.779, 0.1332], ["O", 0.1263, 0.2214, 0.2018], ["O", 0.0277, 0.8166, 0.6693], ["Zn", 0.4552, 0.4644, 0.1494], ["Zn", 0.6416, 0.5113, 0.732], ["Zn", 0.267, 0.6868, 0.8289], ["O", 0.8346, 0.832, 0.2821], ["Zn", 0.4102, 0.4802, 0.8727], ["O", 0.5648, 0.071, 0.7069], ["Zn", 0.7266, 0.8309, 0.8682], ["Zn", 0.0268, 0.6531, 0.1574], ["Zn", 0.3378, 0.4355, 0.4287], ["O", 0.3776, 0.3201, 0.8319], ["Mg", 0.7973, 0.3463, 0.812], ["Zn", 0.6625, 0.4853, 0.9965], ["O", 0.1521, 0.5954, 0.7815], ["Zn", 0.6724, 0.1864, 0.708], ["Zn", 0.6414, 0.9328, 0.6703], ["Zn", 0.8354, 0.6374, 0.8975], ["O", 0.7796, 0.8739, 0.7194], ["O", 0.1494, 0.3499, 0.6984]]}, "run_times": ["r²SCAN and HSE06 on the channel's crystal in our DFT code (4 atoms): 11 s on 16 vCPUs (Intel Xeon).", "melt, quench and vibrations of the glass with PET-MAD, 6 runs (140 atoms): 2,231 to 3,985 s each on 4 vCPUs (AMD EPYC).", "r²SCAN relaxation of the glass in our DFT code, 6 runs (140 atoms): 378 to 1,699 s each on 16 vCPUs (Intel Xeon).", "levels of the glass in our DFT code, once with HSE06 and twice with dielectric-dependent PBE0, 6 runs (140 atoms): 658 to 1,449 s each on 16 vCPUs (Intel Xeon).", "melt and quench of the insulator on the channel with PET-MAD, 10 runs (323 atoms): 1,175 to 2,957 s each on 16 vCPUs (AMD EPYC, Intel Xeon).", "r²SCAN relaxation of the stack in our DFT code, 10 runs (413 atoms): 501 to 1,701 s each on 16 vCPUs (Intel Xeon)."]}